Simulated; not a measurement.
{"formula": "TlLa2NiO6", "space_group": "P2_1/c", "property": "electric field gradients and quadrupole couplings", "method": {"name": "r²SCAN+U (U = 2.4 eV on Ni)", "program": "our DFT code", "known_error": "In our tests on 74 crystals, none a known magnet or with a U, 83 quadrupole couplings lay typically 10% from the measured ones, but small ones can be far off, and in four salts with nearly degenerate d orbitals Fe's Mössbauer splittings were mostly 1.6 to 3 times too large."}, "notes": ["The gradients are for atoms at rest. Vzz is the tensor's principal value of largest size. A coupling is the size of eQVzz/h, for the isotope's tabulated quadrupole moment Q (Stone, IAEA, INDC(NDS)-0833, 2021). A site's number counts its element's sites in the structure's order.", "Spin–orbit coupling is left out, which can move the gradients at and beside Tl. In our tests it moved some heavy elements' by next to nothing, and Bi's in Bi₂Se₃ by over half.", "The gradient at Ni is less sure than the known error says. In our repeats of gradients over 0.3 × 10²¹ V/m² that passed our other checks, our DFT code's and VASP's sizes differed by over a quarter at 17 of 48 sites of Ni and 12 of 44 of Ir, against 4% of all others.", "We haven't compared a gradient at Tl with measurement, so the known error doesn't cover it.", "The gradients are those of the magnetic state, whose order, uneven filling of the orbitals or slight distortion can give a site a gradient or an asymmetry that the structure's symmetry forbids. Where it makes a site's atoms differ, the largest is given. An NQR line leaves out the hyperfine field of that order, which would split it.", "The remaining notes are on the crystal's structure and ground state.", "In our tests on oxides, the gap in r²SCAN with a U missed measured ones by 0.5 eV on average, and was about as often too wide as too narrow.", "r²SCAN+U can choose the wrong magnetic order, or give one to a crystal that really has none."], "caution": "The crystal's structure or ground state is in some doubt; see the notes after the results.", "structure": {"cell": {"a": 5.675, "b": 5.733, "c": 9.756, "beta": 122.04}, "sites": [["Tl", "2a", 0, 0, 0], ["La", "4e", 0.2752, 0.0493, 0.7569], ["Ni", "2d", 0.5, 0, 0.5], ["O", "4e", 0.1474, 0.0323, 0.254], ["O", "4e", 0.2949, 0.6905, 0.0612], ["O", "4e", 0.3739, 0.2267, 0.0569]], "relaxed_in": "r²SCAN+U (U = 2.4 eV on Ni)", "starting_structure": "a calculated one from the Alexandria database"}, "values": {"sites": {"Tl": {"Vzz_1e21_V_per_m2": -21.5, "asymmetry": 0.23}, "La": {"Vzz_1e21_V_per_m2": -12.7, "asymmetry": 0.56, "Vzz_axis": "at 59° to its shortest bond (to O)", "isotope": "139La", "quadrupole_coupling_size_MHz": 63.4, "highest_NQR_line_MHz": 13.1}, "Ni": {"Vzz_1e21_V_per_m2": -1.04, "asymmetry": 0.05, "isotope": "61Ni", "quadrupole_coupling_size_MHz": 4.06, "highest_NQR_line_MHz": 2.03}, "O1": {"Vzz_1e21_V_per_m2": 9.65, "asymmetry": 0.05, "isotope": "17O", "quadrupole_coupling_size_MHz": 5.97, "highest_NQR_line_MHz": 1.79}, "O2": {"Vzz_1e21_V_per_m2": 10.2, "asymmetry": 0.15, "isotope": "17O", "quadrupole_coupling_size_MHz": 6.3, "highest_NQR_line_MHz": 1.88}, "O3": {"Vzz_1e21_V_per_m2": 9.61, "asymmetry": 0.09, "isotope": "17O", "quadrupole_coupling_size_MHz": 5.95, "highest_NQR_line_MHz": 1.78}}}, "ground_state": {"method": "r²SCAN+U", "program": "our DFT code", "energy_above_hull_meV_per_atom": 75, "magnetic_order": "ferromagnetic"}, "notes_on_the_results": {"notes": ["The remaining notes are on the crystal's structure and ground state.", "The gap depends on the magnetic order: on the k-points of the final runs in r²SCAN+U, an order with opposed spins at +6.9 meV per Ni has a gap about 0.4 eV wider than the given order's.", "The electrons with a U may settle in several states, and this is the lowest that a search found in this cell."]}, "run_times": {"this_property": ["Our DFT code, r²SCAN+U single point with electric field gradients (20 atoms, 192 k-points, spin-polarised): 85 s on 16 vCPUs (Intel Xeon)."]}}